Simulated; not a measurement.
{"formula": "CeCu2Si2", "space_group": "I4/mmm", "property": "relaxed structure and ground state", "method": {"name": "r²SCAN+rVV10", "program": "dft", "in_general": "The crystal is relaxed with density functional theory in a plane-wave PAW code, using r²SCAN+rVV10, with spin. That is r²SCAN, a meta-GGA functional, with the nonlocal rVV10 term for dispersion forces. DFT starts from a learned potential's guess (PET-MAD or PET-OMat) where that lies near the starting structure, and from the starting structure too where the guess goes far. A few collinear magnetic orders are tried wherever a moment survives, and the relaxation keeps the starting symmetry unless such an order lowers it. All this is at 0 K, for perfectly ordered crystals, without zero-point energy, spin–orbit coupling or a Hubbard U."}, "notes": ["r²SCAN leaves the 4f electron of trivalent Ce at the Fermi level, which can make an insulator a metal. A partly filled 4f shell has several states in r²SCAN, and a calculation can end in one that is up to 0.1 eV per atom above the lowest."], "caution": "Some of these results are doubtful; see the notes after them.", "structure": {"cell": {"a": 4.05, "c": 9.893}, "sites": [["Ce", "2a", 0, 0, 0], ["Cu", "4d", 0, 0.5, 0.25], ["Si", "4e", 0, 0, 0.3788]], "relaxed_in": "r²SCAN+rVV10", "starting_structure": "a measured one from the Crystallography Open Database", "before_relaxation": {"space_group": "I4/mmm", "cell": {"a": 4.092, "c": 9.91}, "sites": [["Ce", "2a", 0, 0, 0], ["Cu", "4d", 0, 0.5, 0.25], ["Si", "4e", 0, 0, 0.3794]]}}, "values": {"volume_Å3_per_atom": 16.22, "density_g_per_cm3": 6.62, "formation_energy_eV_per_atom": -0.613, "cohesive_energy_eV_per_atom": 5.06, "band_gap_eV": 0.0, "magnetic_order": "antiferromagnetic", "net_spin_moment_μB_per_formula_unit": 0.0, "largest_atomic_spin_moment_μB": 0.78}, "measured": ["Measured at 198 K: a = 4.092 Å and c = 9.910 Å (Cao et al., Crystal Growth & Design, 2011; COD 4500157). The relaxed volume is 2.2% smaller. In the measured cell, the relaxed fractional coordinates put every atom within 0.01 Å of its measured place."], "notes_on_the_results": {"notes": ["Relaxed CeCu₂Si₂: space group I4/mmm, 5 atoms in the primitive cell, 16.22 Å³ per atom, 6.62 g/cm³", "Neighbours: Ce has 8 Si at 3.10 Å and 8 Cu at 3.20 Å. Cu has 4 Si at 2.39 Å, 4 Cu at 2.86 Å and 4 Ce at 3.20 Å. Si has 4 Cu at 2.39 Å, 1 Si at 2.40 Å and 4 Ce at 3.10 Å.", "Formation energy: −0.613 eV per atom, from fcc Ce (space group Fm-3m), fcc Cu (space group Fm-3m) and Si (space group Fd-3m).", "Magnetism: antiferromagnetic, with no net moment. Spins are opposed in half of the Ce–Ce pairs at 4.05 Å and in 2/3 at 5.72 Å. The spins form alternating (101) layers, 3.7 Å apart. The moments within atomic spheres, whose radii are about 0.4 of each atom's shortest bond and so grow with it, are Ce ±0.78 μB.", "This is the lowest state found from five collinear starts. On the structure relaxed from parallel spins, rougher runs with fewer k-points give the states these energies in meV per Ce, by the share of Ce–Ce pairs that are opposed: this order (half at 4.05 Å and 2/3 at 5.72 Å), −93; none at 4.05 Å and 2/3 at 5.72 Å, −1.5; all at 4.05 Å and 1/3 at 5.72 Å, −0.6; parallel, 0. With each relaxed and with the full k-points, this state lies 10.2 meV per Ce below parallel spins. The list leaves out the state without moments, which lies at +107.", "The list's differences are far larger than the final runs', so its states probably have other fillings of the orbitals, and those differences aren't couplings of the spins.", "Band gap (r²SCAN+rVV10): none, so it is a metal. The density of states at the Fermi level, averaged over about 0.1 eV, is 0.44 per eV per atom."]}, "run_times": {"this_calculation": ["r²SCAN+rVV10 single point, 8 runs: from 19 s (5 atoms, 400 k-points, light settings) to 99 s (5 atoms, 1,125 k-points, spin-polarised) on 4 vCPUs, summing to 6.8 min.", "r²SCAN+rVV10 single point, 5 runs (10 atoms, spin-polarised): from 49 s (256 k-points, light settings) to 3.4 min (576 k-points) on 16 vCPUs, summing to 8.4 min.", "r²SCAN+rVV10 relaxation, 4 runs (spin-polarised): from 28 s (5 atoms, 1,125 k-points, 4 steps) to 3.1 min (10 atoms, 240 k-points, 4 steps) on 16 vCPUs, summing to 5.8 min.", "r²SCAN+rVV10 single point with band energies (10 atoms, 576 k-points, bands at 420 k-points, spin-polarised): 56 s on 16 vCPUs (AMD EPYC).", "Together these used 4.5 vCPU-hours."]}}